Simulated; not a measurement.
{"material": "amorphous Si₆₈P₂₀K₁₂ oxide", "nominal_atomic_percent": {"K": 4.11, "O": 65.75, "P": 6.85, "Si": 23.29}, "how_its_cells_were_made": "The learned potential PET-MAD-S 1.6 cooled 6 melts of about 100 atoms (starting temperature 3800 to 4500 K) at 83 to 98 K/ps, with its pressure corrected to DFT's, to 45% of their starting temperature, and then to 300 K in a few ps. VASP, in r²SCAN+rVV10 without spin, then relaxed each glass's atoms and volume at 0 K. Springs kept the hot anions from pairing. So fast a quench leaves more disorder than a real glass has, and the composition may really crystallise or unmix.", "cell": "Number 4 of 6. One cell's values scatter about the glass's.", "atoms_in_the_cell": {"K": 4, "O": 65, "P": 6, "Si": 24}, "structure": {"method": "A learned potential's quench, last relaxed in r²SCAN+rVV10 by our DFT code.", "cubic_cell_side_angstrom": 11.368, "positions_angstrom": {"K": [[6.16, 6.34, 8.24], [6.51, 10.4, 4.69], [6.62, 4.14, 5.06], [3.93, 7.95, 0.94]], "O": [[6.41, 2.22, 7.99], [6.33, 9.5, 1.15], [4.33, 3.88, 7.33], [4.2, 10.66, 2.02], [3.23, 10.9, 9.68], [10.66, 6.81, 1.14], [8.68, 5.23, 1.03], [9.74, 10.39, 9.12], [7.62, 0.63, 9.5], [4.79, 4.54, 9.78], [3.02, 6.22, 7.51], [8.28, 7.69, 0.82], [2.53, 1.31, 2.49], [2.0, 5.42, 10.97], [3.78, 11.33, 4.48], [2.52, 1.34, 11.21], [1.74, 3.45, 1.32], [9.88, 3.36, 8.17], [5.48, 6.46, 5.45], [7.75, 9.51, 10.39], [0.28, 6.0, 9.12], [10.38, 1.46, 9.42], [6.47, 4.2, 0.22], [4.69, 8.06, 3.55], [9.25, 0.07, 0.18], [0.93, 10.31, 8.51], [9.42, 6.43, 10.3], [7.59, 1.5, 3.97], [1.96, 1.46, 5.6], [4.5, 1.55, 6.35], [2.88, 8.65, 8.31], [5.72, 2.84, 2.82], [11.22, 9.63, 4.76], [10.65, 10.45, 2.21], [0.21, 10.39, 11.09], [6.01, 7.48, 10.74], [1.76, 10.31, 3.08], [3.99, 1.73, 8.94], [8.28, 5.61, 6.37], [11.36, 3.79, 10.41], [11.08, 8.27, 9.77], [8.01, 2.68, 1.76], [1.16, 7.88, 6.43], [3.2, 6.2, 4.48], [9.79, 7.11, 7.94], [2.01, 4.18, 6.15], [6.56, 0.61, 1.89], [5.11, 0.04, 11.07], [6.52, 11.09, 7.36], [0.21, 1.28, 1.08], [4.14, 4.6, 0.86], [1.03, 7.59, 3.81], [3.72, 8.19, 5.86], [2.01, 4.08, 8.69], [11.21, 3.02, 5.17], [11.03, 5.3, 6.44], [8.79, 3.28, 10.68], [11.07, 1.1, 6.83], [11.32, 0.69, 4.13], [8.56, 1.21, 7.3], [2.3, 6.0, 2.05], [2.97, 10.86, 6.98], [10.14, 7.41, 5.38], [4.77, 2.4, 11.2], [0.86, 5.05, 4.01]], "P": [[9.32, 6.58, 0.61], [5.01, 3.9, 11.09], [4.42, 7.23, 4.76], [10.48, 6.97, 9.27], [6.9, 1.95, 2.73], [7.21, 0.85, 8.0]], "Si": [[2.54, 4.8, 1.0], [10.01, 1.74, 7.82], [3.08, 11.25, 3.01], [4.77, 2.37, 7.72], [2.67, 7.72, 7.01], [5.56, 10.94, 1.16], [1.85, 6.23, 3.57], [2.89, 4.61, 7.42], [9.68, 6.24, 6.43], [10.09, 3.04, 9.79], [3.29, 0.61, 5.88], [1.12, 4.77, 9.81], [6.98, 8.48, 0.03], [0.57, 4.41, 5.47], [7.96, 3.8, 0.61], [0.2, 8.09, 5.11], [10.75, 11.27, 0.81], [1.76, 1.83, 1.16], [3.9, 0.95, 10.4], [8.58, 10.85, 10.19], [11.21, 9.92, 9.6], [0.37, 1.53, 5.41], [2.56, 10.25, 8.42], [0.22, 10.58, 3.52]]}}, "density": {"method": "The volume that VASP's r²SCAN+rVV10 gave after the learned potential's quench.", "known_error": "It was 4% from the measured density (root mean square) in 45 oxide glasses and dense films.", "g_per_cm3": 2.32}, "thermal_conductivity": {"method": "Calculated by the harmonic theory of Allen and Feldman, in r²SCAN+rVV10 without spin, by our plane-wave PAW DFT code. That relaxed the cell's atoms again at its volume, to 0.003 eV/Å, and found its force constants by perturbation theory, at 500 eV and Γ. They were interpolated to 4×4×4 wavevectors, with the long-ranged forces of the Born charges. A mode's diffusivity sums its couplings to the others by the heat flux, and we gave that sum's delta function a Gaussian's standard deviation of 1.5 meV, which is four spacings of the lower half of the modes. The modes have Bose–Einstein statistics, and the structure is frozen at every temperature. Anharmonicity, the long free paths of sound waves, any electrons' heat and a film's interfaces are left out.", "known_error": "It usually reads low, and it failed its check on films. For about 55 bulk oxide glasses at room temperature, it gave a median 0.8 of the measured value, and 0.65 to 1.1 for eight in ten. About a quarter of those were measured as diffusivities, which we multiplied by our own heat capacities. For 19 oxide and nitride films the median was 0.8 too, but that range was 0.5 to 1.6, and it predicted the changes between one laboratory's films no better than assuming none. In–Zn and In–Ga–Zn oxides read 0.45 to 0.75, and no oxide of Hf or Zr could be checked. Other temperatures are nearly unchecked, and the cold values can be much lower still, as Si₃N₄'s was at 100 K.", "at_300_k_w_per_m_k": 0.72, "along_x_y_and_z_at_300_k_w_per_m_k": [0.642, 0.782, 0.735], "by_temperature_w_per_m_k": {"100 K": 0.372, "150 K": 0.506, "200 K": 0.599, "250 K": 0.667, "300 K": 0.72, "400 K": 0.793, "500 K": 0.84, "600 K": 0.872}}, "dielectric_response": {"method": "Perturbation theory in r²SCAN+rVV10 by our DFT code, on a shifted 2×2×2 mesh, with the ions' part from the harmonic modes at Γ. One soft mode can dominate that part in a cell.", "known_error": "These weren't themselves checked against measurements. In 356 oxide cells both constants were a median 2% above those of a method in VASP, whose static constant erred by about 25% against measured oxides. That one was 1.6 to 1.8 times too high for five of nine films with much La or Zr, and only 0.4 to 0.6 of the four highest measured constants, those of Nb₂O₅, SrTa₂O₆, LaLuO₃ and a bismuth borate.", "electronic_dielectric_constant": 2.2, "static_dielectric_constant": 4.7, "mean_born_charges_e": {"K": 1.21, "O": -1.57, "P": 3.35, "Si": 3.21}}, "run_times": ["r²SCAN+rVV10 relaxation, perturbation theory with a field and Allen–Feldman sums in our DFT code (99 atoms): 494 s on 16 vCPUs (AMD EPYC)."]}